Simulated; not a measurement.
{"formula": "ScZrTi", "space_group": "P-3m1", "property": "optical response and colour of a metal", "method": {"name": "r²SCAN", "program": "dft", "known_error": "In our tests on 21 metals, its reflectance near 633 nm missed the measured one by 4 percentage points in the median, but by 19 to 28 in copper, TiN and AuAl₂, and in an earlier test by 38 in VN."}, "notes": ["The spectrum is that of independent particles, without local fields or spin–orbit coupling. The free electrons' damping isn't calculated, but taken as 0.1 eV. The transitions between bands are smeared by 0.1 eV, and their lifetimes, which would smooth peaks and dips, are left out.", "A reflectance is a flat surface's at normal incidence, and the colour is that of its mirror reflection in daylight. They and ε are means over polarisations. The film is free-standing and has that mean ε, and the sunlight is AM1.5G. The sphere is far smaller than the wavelength, and a value for a range is a mean over photon energy.", "These are the figures of the magnetic order that is given, and can change much with that order. The plasma energy and colour can be far off if the moments are false.", "The lowest plasmon is taken as the first energy at which ε₁ rises through zero with an ε₂ under 2, or under 5 if that zero is sharp. The strongest peak of energy loss can lie far higher. Over 8 eV ε₁ often grazes zero, so the plasmon can be many eV wide, and another zero could have counted. Its energy hasn't been tested against measurement.", "The remaining notes are on the crystal's structure and ground state.", "r²SCAN can give a metal moments that are too large, or that the real one lacks, and can choose the wrong order."], "caution": "The crystal's structure or ground state is in some doubt; see the notes after the results.", "structure": {"cell": {"a": 3.165, "c": 15.057}, "sites": [["Sc", "2d", "1/3", "2/3", 0.0907], ["Zr", "2d", "1/3", "2/3", 0.7314], ["Ti", "2d", "1/3", "2/3", 0.4276]], "relaxed_in": "r²SCAN", "starting_structure": "a calculated one from the Alexandria database"}, "values": {"unscreened_plasma_energy_of_free_electrons_eV": 2.96, "least_unscreened_plasma_energy_over_polarisations_eV": 1.92, "polarisation_of_plasmon_and_onset": "across c", "lowest_plasmon_eV": 15.25, "interband_onset_eV": null, "reflectance_percent": {"450 nm": 57, "550 nm": 59, "633 nm": 60, "650 nm": 60}, "permittivity_at_633_nm": {"ε1": -3.3, "ε2": 26}, "interband_ε2": {"0.5 eV": 55, "0.75 eV": 43, "1 eV": 46, "1.25 eV": 37, "1.5 eV": 32, "2 eV": 25, "3 eV": 14, "5 eV": 5.3}, "plasmonic_quality_−ε1/ε2_at_633_nm": 0.13, "colour_CIELAB": {"L*": 81, "a*": 0, "b*": 2, "C*": 2}, "sunlight_absorbed_by_an_opaque_piece_percent": 40, "daylight_through_a_10_nm_film_percent": 20, "width_of_hyperbolic_range_eV": 0.0, "absorption_of_a_small_sphere_in_water_um2_per_um3": {"400 to 700 nm": 14, "700 to 1350 nm": 4.1}, "mean_interband_ε2_from_800_to_2500_nm": 42}, "ground_state": {"method": "r²SCAN", "program": "dft", "energy_above_hull_meV_per_atom": 83, "magnetic_order": "ferromagnetic", "kind_of_order_is_decided_in_this_method": false}, "notes_on_the_results": {"notes": ["The free electrons' plasma energy is 2.96 eV (3.4 across c and 1.9 along c). The plasmon is given for light polarised across c, where the crystal conducts best. That polarisation's ε₁ first rises through zero at 0.53 eV, but with an ε₂ of 45 that is too damped to count as a plasmon. The lowest zero that is sharp, or has little loss, is the plasmon at 15.25 eV.", "Up to 8 eV, the mean ε₂ of the transitions between bands has a local peak of 4.0 at 7.3 eV. For light polarised across c, the ε₂ of the transitions between bands is already over 1 at 0.3 eV, the lowest energy that is looked at, so no onset is given. A clear window, in which it stays under 1 just above the plasmon, is looked for only where the plasmon lies under 5 eV.", "The absorption of a small sphere of it in water has no strong, clear peak between 0.5 and 5 eV, but rises to 98 μm² per μm³ by 5 eV. The sphere's plasmon needs ε₁ near −3.5 and a small ε₂.", "From 1.13 eV to 1.76 eV, ε₁ is negative for one polarisation and positive for another, and that is the widest of several such stretches. But to count as hyperbolic it has to be larger in size than ε₂ in both, and no such range is 0.05 eV wide. Within that stretch it comes nearest at 1.44 eV, where ε is 4.6 + 31i across c and −6.9 + 38i along c.", "The remaining notes are on the crystal's structure and ground state.", "The magnetic order is undecided, since the lowest states are too close to rank with confidence."]}, "run_times": {"this_property": ["r²SCAN single point with independent-particle optics (6 atoms, 882 k-points, 106 bands, k·p interpolation between the k-points, spin-polarised): 2.1 min on 4 vCPUs (AMD EPYC)."]}}